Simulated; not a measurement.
{"fragment": "(CH3)2NNH2", "formula": "C2H8N2", "covered_by": "O*, 10 in the cell, or 9.8 a nm²", "face": "Ru(0001)", "about": "Part of a network of reactions for the thermal atomic layer deposition of Ru on itself. The slab was cut from the crystal at rev-vdW-DF2's lattice (a = 2.711, c = 4.276 Å), and is 6.4 Å thick, with its lowest 50% of atoms held. In rev-vdW-DF2's tests of this slab with Cl, CO and an adatom, a finer k-mesh than the energies' moved an energy of adsorption by up to 0.01 eV (0.5%), a wider cell (where the site was the same) by 0.01 eV (0.6%), and more held layers by 0.07 eV (3.3%), where the percentages are of those energies' mean size.", "method": "Plane-wave PAW DFT in our DFT code. rev-vdW-DF2 made the structures and vibrations, from starts that learned potentials proposed, and r²SCAN+rVV10, optB88-vdW and RPBE are single points on those structures. optB88-vdW is close kin to rev-vdW-DF2, so their agreement shows little. RPBE has no dispersion, so it binds large fragments too weakly, to the slab and to each other. A star marks what is adsorbed. Energies are electronic, with no zero-point energy unless they say so. PET-MAD ran with D3 dispersion. The slab is Ru64, with its lowest 32 atoms held, in a cell of 1.02 nm² by 25 Å, with a dipole correction. Its k-mesh is 2×2 shifted for structures and 3×3 shifted for energies, which are extrapolated from a Gaussian smearing of 0.2 eV. Each energy had a search for lower electronic states. rev-vdW-DF2's also tested for a magnet, and the other methods have spin only where it found one. In a bond or a structure the slab's atoms are marked (s) and the layer's (l), and z is from the slab's highest atom under the layer alone. Atoms count as bonded within 1.22 times the sum of their covalent radii plus 0.1 Å, and hollows of different stacking aren't told apart. Wavenumbers are with the slab held still, so by the reduced mass the stretch of a bond to one of its atoms is too low, by up to about half where that atom is much the lighter. The layer is held still too, so the stretch of a heavy atom's bond to one of its light atoms can be several times too low. The layer's copies are spectators, and whatever the equation names is added to them. Every structure has that same count, which stay whole on the slab but are arranged anew, and its energy is taken against the layer alone, as its own search arranged it, which needn't be the lowest way. What is added can squeeze the spectators into the rest of a small cell, which can cost more than on a wide face at this coverage. Only a metal atom that is added, bare or in a complex, may bond to spectators, and not if one of its ligands is their like. Any other bond to one counts as another species, and so as another step. Whether such a layer would form, or last at a process's temperature, isn't tested here.", "the_layer_alone_in_rev-vdW-DF2": {"copies_by_their_bonds": {"O to 3 Ru": 10}}, "known_errors": ["Against 9 binding energies of H, O and small molecules on Ru, Rh and Ir, derived from measurements, the mean absolute error was 0.33 eV (29% of the mean size) in rev-vdW-DF2, 0.49 (43%) in r²SCAN+rVV10, 0.33 (29%) in optB88-vdW and 0.29 (25%) in RPBE. In rev-vdW-DF2, all of them were too strong. RPBE's error is mostly that of NH₃ and two alkanes, which it binds too weakly or not at all. In rev-vdW-DF2, 7 differences between them of over 0.2 eV (0.61 on average) were 25% off, and 100% had the right sign. So rev-vdW-DF2 missed our pass mark (0.2 eV and 25%, with differences under 50% off and 85% right in sign). Trends between faces are barely tested. No measured case had a halogen, a precursor or a large ligand, or was on Mo or a compound.", "That check is of clean faces. Among spectators only two values were checked, water's binding among O on Ru and CO's barrier to burning among O on Rh (with 0.44 of a layer, against the measured 0.5), and the mean absolute error was 0.18 eV (20% of the mean size) in rev-vdW-DF2, 0.33 (37%) in r²SCAN+rVV10, 0.18 (21%) in optB88-vdW and 0.27 (30%) in RPBE. These are too few for a pass.", "A lower arrangement may exist. A fragment that is no step's reactant has seldom had such a start.", "Of 161 random states and tops on covered faces, a search twice as long from another seed found one lower by over 0.1 eV for 29 (18%), by 1.12 eV at most, and only a higher one for 25. It found one for 1 of the 2 that had none.", "In 14 random cases with no spin in the narrower cells, VASP's r²SCAN+rVV10 gave the saddles' heights over their two ends within 0.008 eV of this program's on average (1.0% of their mean size), and 0.04 eV at worst."], "search": "The learned potential PET-MAD relaxed 72 starts, and then 48 changes to the lowest. Another learned potential relaxed the lowest again. DFT relaxed 4 of the proposed structures. The given state is from one that was taken from the path of a step.", "reaction": "(CH3)2NNH2(g) → (CH3)2NNH2*", "its_energy_eV": {"covered": {"rev-vdW-DF2": -2.01, "r²SCAN+rVV10": -2.36, "optB88-vdW": -2.07, "RPBE": -0.46, "range": "1.90 eV, 110% of their mean size (0.35 eV without RPBE)", "signs": "agree"}, "clean": {"rev-vdW-DF2": -1.81, "r²SCAN+rVV10": -2.06, "optB88-vdW": -1.81, "RPBE": -0.49}}, "rise_from_the_clean_face_eV": {"rev-vdW-DF2": -0.2, "r²SCAN+rVV10": -0.3, "optB88-vdW": -0.27, "RPBE": 0.03, "range": "0.33 eV, 165% of their mean size (0.10 eV without RPBE)", "signs": "too near zero to tell"}, "in_rev-vdW-DF2": {"bonded": "N to 1 Ru (×2)", "bonded_on_the_clean_face": "N to 1 Ru (×2)", "bonds_to_the_slab_Å": {"N5–Ru(s)": [2.37], "N10–Ru(s)": [2.19]}, "own_bonds_Å": {"C1–N5": 1.48, "N5–C6": 1.49, "N5–N10": 1.49}, "bader_charge_e": 0.34, "bader_charges_e": {"C1": 0.27, "N5": -0.65, "C6": 0.27, "N10": -0.7}, "work_function_eV": {"the_layer_alone": 6.38, "with_it": 4.68}, "wavenumbers_cm-1": "88 111 128 205 217 285 299 373 419 465 550 585 755 902 967 1079 1081 1107 1167 1192 1298 1386 1409 1420 1425 1442 1453 1542 2918 2924 3026 3032 3065 3085 3242 3353", "to_the_nearest_spectators_Å": ["H2–O(l) 2.11", "H11–O(l) 2.21", "H9–O(l) 2.49"], "structure_Å": "C1 0.00 0.00 3.05; H2 -1.02 -0.08 2.67; H3 0.00 0.40 4.08; H4 0.45 -1.00 3.05; N5 0.82 0.88 2.18; C6 2.10 1.13 2.89; H7 2.71 1.86 2.35; H8 1.90 1.49 3.91; H9 2.65 0.17 2.93; N10 0.10 2.17 1.99; H11 0.70 2.94 2.33; H12 -0.78 2.14 2.54; Ru(s) 1.04 0.22 -0.08; Ru(s) -0.30 2.48 -0.13; O(l) -1.64 -1.37 1.13; O(l) 2.37 3.99 1.33; O(l) 3.64 -1.31 1.20"}, "run_times": ["a search for a fragment's layers with the learned potential PET-MAD (82 atoms): 707 s on 16 vCPUs (AMD EPYC).", "anneals by molecular dynamics, and relaxations with a learned potential, and not DFT (74 atoms): 107 s on one shared H100.", "relaxations with a learned potential, and not DFT, 2 runs (74 to 86 atoms): 1 to 2 s each on one shared H100.", "rev-vdW-DF2 relaxation of a slab in our DFT code, 8 runs (74 to 86 atoms): 36 to 433 s each on 16 vCPUs (AMD EPYC, Intel Xeon).", "rev-vdW-DF2 single point on a slab in our DFT code, with a search for lower electronic states, 4 runs (74 to 86 atoms): 19 to 365 s each on 16 vCPUs (AMD EPYC).", "a search for a fragment's poses with the learned potential PET-MAD (76 atoms): 376 s on 16 vCPUs (AMD EPYC).", "a search for a fragment's poses among spectators with the learned potential PET-MAD (86 atoms): 401 s on 16 vCPUs (Intel Xeon).", "r²SCAN+rVV10 single point on a slab in our DFT code, with a search for lower electronic states, 2 runs (74 to 86 atoms): 116 to 244 s each on 16 vCPUs (AMD EPYC).", "optB88-vdW single point on a slab in our DFT code, with a search for lower electronic states, 2 runs (74 to 86 atoms): 38 to 52 s each on 16 vCPUs (AMD EPYC).", "RPBE single point on a slab in our DFT code, with a search for lower electronic states, 2 runs (74 to 86 atoms): 33 to 60 s each on 16 vCPUs (AMD EPYC).", "rev-vdW-DF2 force constants of an adsorbate by finite differences in our DFT code, 2 runs (86 atoms): 700 to 2,134 s each on 16 vCPUs (AMD EPYC, Intel Xeon)."]}